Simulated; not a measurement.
{"series": "A free film of a compound in the phase polar orthorhombic (Pca2₁) with (011) faces, 4 layers of cations thick, in a 1×2 cell, at its crystal's own lattice, with 1 × (O²⁻ added on the polarisation's positive face and O²⁻ taken off on its negative one) in the cell", "what_changes": "the compound", "about": "These values are gathered from the members' own records, and the series may have further members that aren't given here. A pair of members is compared in the methods that have both. The methods disagree on it if two put it in opposite orders, each by more than any stated margin, and it's otherwise too close to tell if one is within that margin. Signs are counted likewise. A percentage is null where the mean size is within the margin. Agreement between methods doesn't show that they're right.", "quantities": [{"quantity": "the film's energy over the compound's usual crystal, in meV per cation", "methods_and_checks": ["Single points, in VASP unless another code is named, on r²SCAN+rVV10 structures that the learned potential PET-MAD searched, at 0 K with static nuclei. One-shot HSE06 is HSE06's energy and levels on r²SCAN+rVV10's orbitals, without self-consistency. It hasn't been checked against measurements. A search with twice the effort, from another seed, found a lower form, by over 0.02 J/m², in 3 of 34 films with an ending or moved ions that keep their phase. The largest gain was 0.09 J/m², or 8% of their mean surface energy. The records give the forms so found, but a film with no such start may have missed as much."], "members": [{"member": "HfO2", "note": "It has left its phase, as it was cut. The bare film that its change counts from is only metastable, 0.54 J/m² over one that has left the phase, in r²SCAN+rVV10.", "r²SCAN+rVV10": 1111.9, "r²SCAN": 980.1, "PBEsol": 902.0, "LDA": 1016.8, "one-shot HSE06": 898.3, "HSE06": 894.7}, {"member": "ZrO2", "note": "It has left its phase, as it was cut.", "r²SCAN+rVV10": 1015.1, "r²SCAN": 891.7, "PBEsol": 825.7, "LDA": 943.5, "one-shot HSE06": 831.0, "HSE06": 829.8}, {"member": "Hf0.5Zr0.5O2", "note": "It has left its phase, as it was cut. The bare film that its change counts from is only metastable, 0.52 J/m² over one that has left the phase, in r²SCAN+rVV10.", "r²SCAN+rVV10": 1052.8, "r²SCAN": 925.4, "PBEsol": 856.3, "LDA": 972.6, "one-shot HSE06": 855.8, "HSE06": 853.2}], "agreement": {"margin": 3.0, "all methods": {"on_each_member's_sign": {"agree": 3, "disagree": 0}, "on_each_pair's_order": {"agree": 3, "disagree": 0}}, "r²SCAN against r²SCAN+rVV10": {"on_each_member's_sign": {"agree": 3, "disagree": 0}, "on_each_pair's_order": {"agree": 3, "disagree": 0}, "mean_difference": -128.0, "mean_absolute_difference_as_percent_of_the_mean_size": 12.0, "mean_absolute_difference_in_changes_between_members_as_percent_of_their_mean_size": 8.7}, "PBEsol against r²SCAN+rVV10": {"on_each_member's_sign": {"agree": 3, "disagree": 0}, "on_each_pair's_order": {"agree": 3, "disagree": 0}, "mean_difference": -199.0, "mean_absolute_difference_as_percent_of_the_mean_size": 18.7, "mean_absolute_difference_in_changes_between_members_as_percent_of_their_mean_size": 21.2}, "LDA against r²SCAN+rVV10": {"on_each_member's_sign": {"agree": 3, "disagree": 0}, "on_each_pair's_order": {"agree": 3, "disagree": 0}, "mean_difference": -82.3, "mean_absolute_difference_as_percent_of_the_mean_size": 7.8, "mean_absolute_difference_in_changes_between_members_as_percent_of_their_mean_size": 24.3}, "one-shot HSE06 against r²SCAN+rVV10": {"on_each_member's_sign": {"agree": 3, "disagree": 0}, "on_each_pair's_order": {"agree": 3, "disagree": 0}, "mean_difference": -198.0, "mean_absolute_difference_as_percent_of_the_mean_size": 18.7, "mean_absolute_difference_in_changes_between_members_as_percent_of_their_mean_size": 30.5}, "HSE06 against r²SCAN+rVV10": {"on_each_member's_sign": {"agree": 3, "disagree": 0}, "on_each_pair's_order": {"agree": 3, "disagree": 0}, "mean_difference": -201.0, "mean_absolute_difference_as_percent_of_the_mean_size": 18.9, "mean_absolute_difference_in_changes_between_members_as_percent_of_their_mean_size": 33.0}}}, {"quantity": "the film's gap, in eV", "methods_and_checks": ["Single points, in VASP unless another code is named, on r²SCAN+rVV10 structures that the learned potential PET-MAD searched, at 0 K with static nuclei. One-shot HSE06 is HSE06's energy and levels on r²SCAN+rVV10's orbitals, without self-consistency. The crystals' ionisation energies in HSE06, one-shot or self-consistent, against 9 from photoemission on oxides and GaN: 7% off on average (our mark is 10%), and 3 are too large in size; the changes between them are 71% off (mark 50%), and 24 of 27 go the right way. This missed our marks. A search with twice the effort, from another seed, found a lower form, by over 0.02 J/m², in 3 of 34 films with an ending or moved ions that keep their phase. The largest gain was 0.09 J/m², or 8% of their mean surface energy. The records give the forms so found, but a film with no such start may have missed as much. One-shot gaps are wider than self-consistent ones by 10% in TiO2, 32% in CeO2, and within 5% of them in our other compounds that had both."], "members": [{"member": "HfO2", "note": "It has left its phase, as it was cut. The bare film that its change counts from is only metastable, 0.54 J/m² over one that has left the phase, in r²SCAN+rVV10.", "r²SCAN+rVV10": 3.99, "one-shot HSE06": 5.02, "HSE06": 4.85}, {"member": "ZrO2", "note": "It has left its phase, as it was cut.", "r²SCAN+rVV10": 3.82, "one-shot HSE06": 4.99, "HSE06": 4.86}, {"member": "Hf0.5Zr0.5O2", "note": "It has left its phase, as it was cut. The bare film that its change counts from is only metastable, 0.52 J/m² over one that has left the phase, in r²SCAN+rVV10.", "r²SCAN+rVV10": 3.85, "one-shot HSE06": 5.04, "HSE06": 4.89}], "agreement": {"margin": 0.05, "all methods": {"on_each_member's_sign": {"agree": 3, "disagree": 0}, "on_each_pair's_order": {"agree": 0, "disagree": 0, "too_close_to_tell": 3}}, "one-shot HSE06 against r²SCAN+rVV10": {"on_each_member's_sign": {"agree": 3, "disagree": 0}, "on_each_pair's_order": {"agree": 0, "disagree": 0, "too_close_to_tell": 3}, "mean_difference": 1.13, "mean_absolute_difference_as_percent_of_the_mean_size": 29.1, "mean_absolute_difference_in_changes_between_members_as_percent_of_their_mean_size": 94.1}, "HSE06 against r²SCAN+rVV10": {"on_each_member's_sign": {"agree": 3, "disagree": 0}, "on_each_pair's_order": {"agree": 0, "disagree": 0, "too_close_to_tell": 3}, "mean_difference": 0.98, "mean_absolute_difference_as_percent_of_the_mean_size": 25.2, "mean_absolute_difference_in_changes_between_members_as_percent_of_their_mean_size": 105.9}}}, {"quantity": "the energy of the change from the bare film, in eV for each pair of charges", "methods_and_checks": ["Single points, in VASP unless another code is named, on r²SCAN+rVV10 structures that the learned potential PET-MAD searched, at 0 K with static nuclei. One-shot HSE06 is HSE06's energy and levels on r²SCAN+rVV10's orbitals, without self-consistency. It hasn't been checked against measurements. A search with twice the effort, from another seed, found a lower form, by over 0.02 J/m², in 3 of 34 films with an ending or moved ions that keep their phase. The largest gain was 0.09 J/m², or 8% of their mean surface energy. The records give the forms so found, but a film with no such start may have missed as much."], "members": [{"member": "HfO2", "note": "It has left its phase, as it was cut. The bare film that its change counts from is only metastable, 0.54 J/m² over one that has left the phase, in r²SCAN+rVV10.", "r²SCAN+rVV10": -2.632, "r²SCAN": -2.642, "PBEsol": -2.725, "LDA": -3.031, "one-shot HSE06": -2.711, "HSE06": -2.72}, {"member": "Hf0.5Zr0.5O2", "note": "It has left its phase, as it was cut. The bare film that its change counts from is only metastable, 0.52 J/m² over one that has left the phase, in r²SCAN+rVV10.", "r²SCAN+rVV10": -2.711, "r²SCAN": -2.708, "PBEsol": -2.807, "LDA": -3.098, "one-shot HSE06": -2.764, "HSE06": -2.787}], "agreement": {"margin": 0.03, "all methods": {"on_each_member's_sign": {"agree": 2, "disagree": 0}, "on_each_pair's_order": {"agree": 1, "disagree": 0}}, "r²SCAN against r²SCAN+rVV10": {"on_each_member's_sign": {"agree": 2, "disagree": 0}, "on_each_pair's_order": {"agree": 1, "disagree": 0}, "mean_difference": -0.0035, "mean_absolute_difference_as_percent_of_the_mean_size": 0.2, "mean_absolute_difference_in_changes_between_members_as_percent_of_their_mean_size": 16.5}, "PBEsol against r²SCAN+rVV10": {"on_each_member's_sign": {"agree": 2, "disagree": 0}, "on_each_pair's_order": {"agree": 1, "disagree": 0}, "mean_difference": -0.0945, "mean_absolute_difference_as_percent_of_the_mean_size": 3.5, "mean_absolute_difference_in_changes_between_members_as_percent_of_their_mean_size": 3.8}, "LDA against r²SCAN+rVV10": {"on_each_member's_sign": {"agree": 2, "disagree": 0}, "on_each_pair's_order": {"agree": 1, "disagree": 0}, "mean_difference": -0.393, "mean_absolute_difference_as_percent_of_the_mean_size": 14.7, "mean_absolute_difference_in_changes_between_members_as_percent_of_their_mean_size": 15.2}, "one-shot HSE06 against r²SCAN+rVV10": {"on_each_member's_sign": {"agree": 2, "disagree": 0}, "on_each_pair's_order": {"agree": 1, "disagree": 0}, "mean_difference": -0.066, "mean_absolute_difference_as_percent_of_the_mean_size": 2.5, "mean_absolute_difference_in_changes_between_members_as_percent_of_their_mean_size": 32.9}, "HSE06 against r²SCAN+rVV10": {"on_each_member's_sign": {"agree": 2, "disagree": 0}, "on_each_pair's_order": {"agree": 1, "disagree": 0}, "mean_difference": -0.082, "mean_absolute_difference_as_percent_of_the_mean_size": 3.1, "mean_absolute_difference_in_changes_between_members_as_percent_of_their_mean_size": 15.2}}}, {"quantity": "the vacuum's level beside the polarisation's negative face, over that beside its positive one, in eV", "methods_and_checks": ["Single points, in VASP unless another code is named, on r²SCAN+rVV10 structures that the learned potential PET-MAD searched, at 0 K with static nuclei. One-shot HSE06 is HSE06's energy and levels on r²SCAN+rVV10's orbitals, without self-consistency. It hasn't been checked against measurements. A search with twice the effort, from another seed, found a lower form, by over 0.02 J/m², in 3 of 34 films with an ending or moved ions that keep their phase. The largest gain was 0.09 J/m², or 8% of their mean surface energy. The records give the forms so found, but a film with no such start may have missed as much."], "members": [{"member": "HfO2", "note": "It has left its phase, as it was cut. The bare film that its change counts from is only metastable, 0.54 J/m² over one that has left the phase, in r²SCAN+rVV10.", "r²SCAN+rVV10": -0.8, "r²SCAN": -0.8, "PBEsol": -0.73, "LDA": -0.73}, {"member": "ZrO2", "note": "It has left its phase, as it was cut.", "r²SCAN+rVV10": -0.71, "r²SCAN": -0.71, "PBEsol": -0.66, "LDA": -0.66}, {"member": "Hf0.5Zr0.5O2", "note": "It has left its phase, as it was cut. The bare film that its change counts from is only metastable, 0.52 J/m² over one that has left the phase, in r²SCAN+rVV10.", "r²SCAN+rVV10": -0.74, "r²SCAN": -0.74, "PBEsol": -0.68, "LDA": -0.67}], "agreement": {"margin": 0.05, "all methods": {"on_each_member's_sign": {"agree": 3, "disagree": 0}, "on_each_pair's_order": {"agree": 1, "disagree": 0, "too_close_to_tell": 2}}, "r²SCAN against r²SCAN+rVV10": {"on_each_member's_sign": {"agree": 3, "disagree": 0}, "on_each_pair's_order": {"agree": 2, "disagree": 0, "too_close_to_tell": 1}, "mean_difference": 0.0, "mean_absolute_difference_as_percent_of_the_mean_size": 0.0, "mean_absolute_difference_in_changes_between_members_as_percent_of_their_mean_size": 0.0}, "PBEsol against r²SCAN+rVV10": {"on_each_member's_sign": {"agree": 3, "disagree": 0}, "on_each_pair's_order": {"agree": 1, "disagree": 0, "too_close_to_tell": 2}, "mean_difference": 0.06, "mean_absolute_difference_as_percent_of_the_mean_size": 8.0, "mean_absolute_difference_in_changes_between_members_as_percent_of_their_mean_size": 22.2}, "LDA against r²SCAN+rVV10": {"on_each_member's_sign": {"agree": 3, "disagree": 0}, "on_each_pair's_order": {"agree": 2, "disagree": 0, "too_close_to_tell": 1}, "mean_difference": 0.0633, "mean_absolute_difference_as_percent_of_the_mean_size": 8.4, "mean_absolute_difference_in_changes_between_members_as_percent_of_their_mean_size": 22.2}}}]}